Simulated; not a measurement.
{"formula": "BiSiTe3", "space_group": "R-3", "property": "self-trapping of a carrier as a small polaron", "of": {"carrier": "hole"}, "method": {"name": "r²SCAN+rVV10 supercell at one k-point, searched from several distortions in PBEsol, with the carrier's self-interaction avoided by taking its energy from an orbital of the distorted, neutral cell and its forces from a run with a twentieth of it", "program": "VASP 6.6.1, with our DFT code for the permittivities", "known_error": "In 34 cases in oxides and halides, of which only three were free holes, it agreed with measurement on whether a carrier traps itself."}, "notes": ["A starting distortion around a single atom was calculated for Te and Bi, and for no other element.", "The values leave out spin–orbit coupling.", "The remaining notes are on the crystal's structure and ground state.", "The ground state's two gaps alone don't show whether spin–orbit coupling has inverted the bands.", "Without spin–orbit coupling, the gap in r²SCAN+rVV10 of a compound of Pb, Bi or Po can be far wider than the real one, as it is in PbTe and Bi₂Te₃.", "With spin–orbit coupling a gap in r²SCAN+rVV10 is usually too narrow, unless the bands are inverted, so it needn't be nearer the real one than the gap without."], "values": {"trapping_energy_eV": 0.0}, "structure": {"cell": {"a": 7.302, "c": 21.84}, "sites": [["Bi", "6c", 0, 0, 0.1671], ["Si", "6c", 0, 0, 0.4471], ["Te", "18f", 0.002, 0.3272, 0.591]], "relaxed_in": "r²SCAN+rVV10", "starting_structure": "a calculated one from the Open Quantum Materials Database"}, "ground_state": {"method": "r²SCAN+rVV10", "program": "our DFT code", "energy_above_hull_meV_per_atom": 0, "magnetic_order": "none"}, "notes_on_the_results": {"notes": ["The supercell has 50 atoms, and its images lie 11.1 Å apart. In that cell, at one mean-value k-point, away from Γ, VASP relaxed five starting distortions with PBEsol, in which none bound the hole, and then the likeliest of them with r²SCAN+rVV10. In r²SCAN+rVV10, at that k-point, the undistorted cell's highest filled orbital is 80% on Te, 13% on Bi and 7% on Si, counting only what lies within spheres about the atoms.", "No self-trapped hole was found. From the likeliest starting structure it spread too far to count as localised in both functionals, even when the forces that it exerts on the atoms were artificially increased. So the trapping energy is given as 0. A large polaron, wider than the cell, isn't ruled out."]}, "run_times": {"this_property": ["Our DFT code, r²SCAN single point, 2 runs (10 atoms): 7 s (32 k-points) and 12 s (5×5×5 k-mesh) on 4 vCPUs (AMD EPYC).", "Our DFT code, r²SCAN single point with band energies, 2 runs (10 atoms, 32 k-points): 7 s (bands at 4 k-points) and 21 s (bands at 51 k-points) on 4 vCPUs (AMD EPYC).", "Our DFT code, r²SCAN DFPT Γ-point phonons, permittivity and Born charges with their ground state (10 atoms, 81 k-points, further k-points of its own for the field's response): 97 s on 16 vCPUs (AMD EPYC)."]}}